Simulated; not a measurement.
{"formula": "WSe2", "space_group": "P6_3/mmc", "property": "point defect", "of": {"defect": "interstitial As"}, "method": {"name": "r²SCAN+rVV10 supercell at one k-point, searched from several starting structures in PBEsol, corrected for its size, and set against HSE06's band edges, with the energies of the states that are stable or nearly so from a larger supercell of 114 atoms", "program": "VASP 6.6.1, with our DFT code for the band edges and the permittivity, and pydefect 0.10.1 for the correction", "known_error": "This sort of defect wasn't checked systematically, but donors' levels deeper than 0.1 eV were 0.4 eV from measured ones on average, and anion vacancies' 0.6 eV; formation energies were 0.5 eV off for Schottky and Frenkel pairs, nearly all in halides, and a like calculation of neutral oxygen vacancies was 0.8 eV off; those tests had no larger supercell."}, "notes": ["Charges from +3 to −3 were calculated, in a supercell of 54 atoms whose images lie 9.9 Å apart. There, at one mean-value k-point, away from Γ, VASP relaxed 30 defect structures with PBEsol, and then, with r²SCAN+rVV10, the best at each charge that the defect held. A relaxation stops, often at its first step in the second functional, once it is predicted to gain under 4 meV more in the first or 8 meV in the second, and that gain is counted. One that runs out of steps may have up to 50 meV left. The size correction (after Kumagai and Oba) uses a static permittivity of 6.4 to 14.6 by axis.", "Each charge's spin was chosen at a k-point that splits degenerate levels, and in PBEsol unless another came close there, so a higher one may be the true one. Only its likeliest places were calculated, so a lower one may have been missed. Only the nearest neighbours are listed, so longer bonds may be left out.", "The remaining notes are on the crystal's structure and ground state.", "The gap in r²SCAN+rVV10 is typically 20 to 30% too narrow, by our tests."], "caution": "Some of these results are doubtful; see the notes after them.", "values": {"host_band_gap_eV": 1.5, "stable_charges": [2, 0, -1], "further_charges_may_be_stable": true, "transition_levels": [{"charges": "+2/0", "above_valence_band_eV": 0.24, "below_conduction_band_eV": 1.26}, {"charges": "0/-1", "above_valence_band_eV": 0.33, "below_conduction_band_eV": 1.17}], "formation_energy_with_fermi_level_at_valence_band_top_eV": {"+3": 3.97, "+2": 3.85, "+1": 4.18, "0": 4.34, "-1": 4.68}, "formation_energy_with_fermi_level_in_mid_gap_eV": 3.93, "growth_for_these_energies": {"favours_the_defect": "most", "chemical_potentials_from_elements_at_0_K_eV": {"As": 0.0}, "in_equilibrium_with": ["elemental As"]}, "unpaired_electrons": {"+2": 1, "0": 1, "-1": 0}}, "structure": {"cell": {"a": 3.3, "c": 13.149}, "sites": [["W", "2c", "1/3", "2/3", 0.25], ["Se", "4f", "1/3", "2/3", 0.6233]], "relaxed_in": "r²SCAN+rVV10", "starting_structure": "a measured one from the Crystallography Open Database"}, "ground_state": {"method": "r²SCAN+rVV10", "program": "our DFT code", "energy_above_hull_meV_per_atom": 0, "magnetic_order": "none"}, "notes_on_the_results": {"notes": ["Aligned by the mean electrostatic potential, HSE06's valence-band top lies 0.18 eV below r²SCAN+rVV10's, and its conduction-band bottom 0.20 eV above r²SCAN+rVV10's, whose gap is 1.12 eV with the supercell's settings. These values leave out spin–orbit coupling, which narrows the ground state's gap by 0.08 eV. Unless it is said below, a deep level stays put while those edges move, so its depth changes by that edge's shift.", "With r²SCAN+rVV10, VASP also relaxed the states that are stable or nearly so in a larger supercell, of 114 atoms whose images lie 14.4 Å apart, and corrected them likewise. That changed their energies by +0.38 eV at +3, +0.20 eV at +2, +0.10 eV at +1, −0.04 eV at 0 and −0.03 eV at −1. The results include those changes, while the structures, the relaxation that follows a capture and any other state's energy are the first cell's. Counting from the valence-band top, the first cell alone gave (+3/+2) at 0.06 eV; (+2/−1) at 0.35 eV. A still larger cell might move (+2/0) by up to as much again, either way.", "The level (+2/0) takes more than one electron at once, but there the charge +1 lies 0.09 eV higher, so near that a negative U isn't shown. At a charge of 0 the hole has a wide orbital made of the band's own states, so that hole's energy is counted from the valence-band top, and moves with it from r²SCAN to HSE06.", "At a charge of −1, it has 1 Se at 2.18 Å and 3 W at 2.41 to 2.47 Å, and one Se atom has moved 1.5 Å away from it. At a charge of 0, with one unpaired electron and 58% of the atoms' spin on one Se and one W, it has 1 Se at 2.17 Å and 3 W at 2.41 to 2.46 Å, and one Se atom has moved 1.4 Å away from it. At a charge of +2, with one unpaired electron and 68% of the atoms' spin on one As and two W, it has 6 Se at 2.56 to 2.73 Å.", "The following capture's numbers are only for information, and aren't settled, since a carrier has a wide orbital, which so small a cell confines. At a charge of 0 the defect can capture an electron from the conduction-band bottom, which frees 1.17 eV. The atoms then move, by 3.2 amu^½ Å in mass-weighted distance, and give 0.01 eV to phonons, so the emission peaks at 1.16 eV. They relax too little within the cell for the phonons' energy to be told from noise, but by a classical estimate the band is 0.05 eV wide at half its height at 300 K. As it came, that energy is 44 meV, for a Huang–Rhys factor of 0.2, which is only for information. The two states' parabolas cross 33.4 eV up, which is the classical barrier to capture without light. Any error in HSE06's gap passes into these energies.", "At a charge of −1 at least one starting structure didn't settle, or rearranged the whole cell, and is left out. That near the valence-band top, and at so high a charge, (+2/0) may not lie in the gap at all, given the error of the correction for the cell's size.", "With the Fermi level at the valence-band top, the formation energy is 7.49 eV at a charge of −2 and 9.14 eV at −3. By these runs those charges are never stable, and in a larger cell the defect may not keep them.", "The functionals r²SCAN+rVV10, HSE06 and DD-RSH-CAM agree that this defect can turn positive (a donor level) or negative (an acceptor level), and that it is stable at a charge of +2, 0 and −1. A level counts here however deep it is, and needn't dope the crystal. Further charges may be stable in r²SCAN+rVV10. Of the levels that can be compared, (0/−1) differs most: r²SCAN+rVV10, HSE06 and DD-RSH-CAM put it 22%, 33% and 34% of the way up their gaps, and differ by 12% of the gap. These results aren't independent: each hybrid starts from r²SCAN+rVV10's structures and spins and tries no other charge, and r²SCAN+rVV10 takes HSE06's band edges.", "Across a series of dopants between the atoms in this crystal, r²SCAN+rVV10, HSE06 and DD-RSH-CAM mostly agree on the trend of the levels that all three give as values. Among 8 dopants, 18 pairs of those levels have the same charges and lie at least 5% of the gap apart in some functional, and all three put 17 of these pairs in the same order. That leaves out any level that one of them doesn't settle, on which they may agree less. On whether a dopant can turn positive, negative, both or neither anywhere in the gap, they agree for 10 of the 11 whose stable charges all three give."]}, "run_times": {"this_property": ["Our DFT code, r²SCAN single point, 2 runs (6 atoms): 4 s (363 k-points) and 6 s (98 k-points) on 4 vCPUs.", "Our DFT code, r²SCAN single point with band energies, 3 runs (6 atoms): from 4 s (98 k-points, bands at 27 k-points) to 15 s (243 k-points, bands at 4 k-points) on 4 vCPUs, summing to 28 s.", "Our DFT code, HSE06 single point with band energies (6 atoms, 128 k-points, bands at 3 k-points): 21 s on 16 vCPUs (AMD EPYC).", "Our DFT code, r²SCAN DFPT Γ-point phonons, permittivity and Born charges with their ground state (6 atoms, 128 k-points, further k-points of its own for the field's response): 44 s on 4 vCPUs (AMD EPYC 9R45).", "pydefect, finite-size charge corrections, 40 runs: 2 to 3 s each on 4 vCPUs, summing to 1.8 min.", "Its runs, timed or not, include those on the perfect crystal, and any on an element, but not those behind its hull of competing phases."]}}